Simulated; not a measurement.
{"series": "In on the Al site of amorphous Al₂O₃ in a stack of amorphous Al₂O₃ on amorphous InGa₃Zn₂O₈, by its depth at interface 2, amorphous InGa₃Zn₂O₈ over amorphous Al₂O₃", "what_changes": "its depth, and with it the local bonds and strain, and the potential of any built-in field, which in a glass is an accident of this small cell", "about": "These values are gathered from the members' own records, and the series may have further members that aren't given here. A pair of members is compared in the methods that have both. The methods disagree on it if two put it in opposite orders, each by more than any stated margin, and it's otherwise too close to tell if one is within that margin. Signs are counted likewise. A percentage is null where the mean size is within the margin. Agreement between methods doesn't show that they're right.", "quantities": [{"quantity": "the formation energy of charge 0, in eV, with atoms exchanged with their elements"}, {"quantity": "the level +2/+1, in eV over the valence edge of amorphous InGa₃Zn₂O₈", "methods_and_checks": ["Plane-wave PAW DFT, with waves that fade out about a cutoff of 510 eV and end at 561, the one k-point (¼, ¼, ¼) and 0.01 eV of Gaussian smearing. The meta-GGA r²SCAN and the screened hybrid HSE06 each relaxed all the atoms, at a fixed lattice. Each cell is a periodic stack of 200 to 350 atoms or so, and a charge's images are corrected for in a model of layered dielectrics. Each charge has the lowest form that a search found near that site with the charge kept at the defect. Where a level lies outside the stack's gap, one of its charges is only metastable, and may lie several eV over a form that gives its carrier to the bands. A layer's band edges are calculated apart, in the same functional on a k-mesh, and lined up by the potential at its inner atoms. They are the bulk material's, and lack a thin layer's confinement, though a monolayer's are those of the lone sheet. A crystal's have r²SCAN's shift from spin–orbit coupling, which nothing else has, and a glass's lie in the tails of its bands. Against 10 measured levels of dangling bonds at Si and SiC under SiO₂, HSE06 was 0.58 eV off on average (28% of the gap). That failed our check, as it did no better between like cases than predicting no change. On Si its +1/0 levels were on average 0.31 eV too low (28%), and its 0/−1 levels 0.13 eV too high (12%). On SiC those of a C adatom over a second-layer C, which may not be the measured centre, were 2.01 eV too high (62%). Against 46 measured levels of main-group defects in bulk crystals, placed in the middle of such stacks' channels, HSE06 gave a value for 43, and was 0.13 eV off on average (7% of the gap). That missed our marks, but beat predicting no change between like cases. Against 24 measured levels of transition metals placed likewise, HSE06 was 0.18 eV off on average (13% of the gap). That passed our check. Against 9 measured levels in insulators, which are less surely assigned, HSE06 gave a value for 7, and was 0.54 eV off on average (8% of the insulator's calculated gap), mostly too low. That missed our marks, but beat predicting no change between like cases. Against 36 measured valence offsets at insulators, HSE06 was 0.73 eV off on average (36% of their size), mostly too low. That missed our marks, but beat predicting no change between like cases. HSE06's isotropic hyperfine couplings were a median of 22% from 9 measured ones. That missed our marks, but beat predicting no change between like cases."], "members": [{"member": "2.3 Å into the amorphous Al₂O₃ from interface 2, amorphous InGa₃Zn₂O₈ over amorphous Al₂O₃ (at Al160, which was bonded to four O)", "note": "In HSE06 these two charges are never the lowest together. In HSE06's charge +2 the stack's own anions have bonded to each other (O73–O135), which takes two holes. A level that makes such a bond may be the stack's own, and the search reaches it beside only some defects.", "HSE06": 1.4, "HISS": 1.87, "TASK": 0.35, "r²SCAN": 0.34}, {"member": "0.0 Å into the amorphous InGa₃Zn₂O₈ from interface 2, amorphous InGa₃Zn₂O₈ over amorphous Al₂O₃ (at Al181, which was bonded to four O)", "note": "In HSE06 these two charges are never the lowest together. In HSE06's charge +2 the stack's own anions have bonded to each other (O73–O135), which takes two holes. A level that makes such a bond may be the stack's own, and the search reaches it beside only some defects. In a cell of twice the area, charge +2 relaxed to other bonds, which is part of its change there.", "HSE06": 1.13, "HISS": 1.74, "TASK": -0.25}], "agreement": {"margin": 0.05, "HISS against HSE06": {"on_each_member's_sign": {"agree": 2, "disagree": 0}, "on_each_pair's_order": {"agree": 1, "disagree": 0}, "mean_difference": 0.54, "mean_absolute_difference_as_percent_of_the_mean_size": 42.7, "mean_absolute_difference_in_changes_between_members_as_percent_of_their_mean_size": 51.9}, "TASK against HSE06": {"on_each_member's_sign": {"agree": 1, "disagree": 1}, "on_each_pair's_order": {"agree": 1, "disagree": 0}, "mean_difference": -1.21, "mean_absolute_difference_as_percent_of_the_mean_size": 96.0, "mean_absolute_difference_in_changes_between_members_as_percent_of_their_mean_size": 122.2}}}, {"quantity": "the level +2/0, in eV over the valence edge of amorphous InGa₃Zn₂O₈", "methods_and_checks": ["Plane-wave PAW DFT, with waves that fade out about a cutoff of 510 eV and end at 561, the one k-point (¼, ¼, ¼) and 0.01 eV of Gaussian smearing. The meta-GGA r²SCAN and the screened hybrid HSE06 each relaxed all the atoms, at a fixed lattice. Each cell is a periodic stack of 200 to 350 atoms or so, and a charge's images are corrected for in a model of layered dielectrics. Each charge has the lowest form that a search found near that site with the charge kept at the defect. Where a level lies outside the stack's gap, one of its charges is only metastable, and may lie several eV over a form that gives its carrier to the bands. A layer's band edges are calculated apart, in the same functional on a k-mesh, and lined up by the potential at its inner atoms. They are the bulk material's, and lack a thin layer's confinement, though a monolayer's are those of the lone sheet. A crystal's have r²SCAN's shift from spin–orbit coupling, which nothing else has, and a glass's lie in the tails of its bands. Against 10 measured levels of dangling bonds at Si and SiC under SiO₂, HSE06 was 0.58 eV off on average (28% of the gap). That failed our check, as it did no better between like cases than predicting no change. On Si its +1/0 levels were on average 0.31 eV too low (28%), and its 0/−1 levels 0.13 eV too high (12%). On SiC those of a C adatom over a second-layer C, which may not be the measured centre, were 2.01 eV too high (62%). Against 46 measured levels of main-group defects in bulk crystals, placed in the middle of such stacks' channels, HSE06 gave a value for 43, and was 0.13 eV off on average (7% of the gap). That missed our marks, but beat predicting no change between like cases. Against 24 measured levels of transition metals placed likewise, HSE06 was 0.18 eV off on average (13% of the gap). That passed our check. Against 9 measured levels in insulators, which are less surely assigned, HSE06 gave a value for 7, and was 0.54 eV off on average (8% of the insulator's calculated gap), mostly too low. That missed our marks, but beat predicting no change between like cases. Against 36 measured valence offsets at insulators, HSE06 was 0.73 eV off on average (36% of their size), mostly too low. That missed our marks, but beat predicting no change between like cases. HSE06's isotropic hyperfine couplings were a median of 22% from 9 measured ones. That missed our marks, but beat predicting no change between like cases."], "members": [{"member": "2.3 Å into the amorphous Al₂O₃ from interface 2, amorphous InGa₃Zn₂O₈ over amorphous Al₂O₃ (at Al160, which was bonded to four O)", "note": "In HSE06's charge +2 the stack's own anions have bonded to each other (O73–O135), which takes two holes. A level that makes such a bond may be the stack's own, and the search reaches it beside only some defects.", "HSE06": 1.25, "HISS": 1.72, "TASK": 0.24, "r²SCAN": 0.33}, {"member": "0.0 Å into the amorphous InGa₃Zn₂O₈ from interface 2, amorphous InGa₃Zn₂O₈ over amorphous Al₂O₃ (at Al181, which was bonded to four O)", "note": "In HSE06's charge +2 the stack's own anions have bonded to each other (O73–O135), which takes two holes. A level that makes such a bond may be the stack's own, and the search reaches it beside only some defects. In a cell of twice the area, charge +2 relaxed to other bonds, which is part of its change there.", "HSE06": 1.09, "HISS": 1.59, "TASK": -0.04}], "agreement": {"margin": 0.05, "HISS against HSE06": {"on_each_member's_sign": {"agree": 2, "disagree": 0}, "on_each_pair's_order": {"agree": 1, "disagree": 0}, "mean_difference": 0.485, "mean_absolute_difference_as_percent_of_the_mean_size": 41.5, "mean_absolute_difference_in_changes_between_members_as_percent_of_their_mean_size": 18.8}, "TASK against HSE06": {"on_each_member's_sign": {"agree": 1, "disagree": 0, "too_close_to_tell": 1}, "on_each_pair's_order": {"agree": 1, "disagree": 0}, "mean_difference": -1.07, "mean_absolute_difference_as_percent_of_the_mean_size": 91.5, "mean_absolute_difference_in_changes_between_members_as_percent_of_their_mean_size": 75.0}}}, {"quantity": "the level +1/0, in eV over the valence edge of amorphous InGa₃Zn₂O₈", "methods_and_checks": ["Plane-wave PAW DFT, with waves that fade out about a cutoff of 510 eV and end at 561, the one k-point (¼, ¼, ¼) and 0.01 eV of Gaussian smearing. The meta-GGA r²SCAN and the screened hybrid HSE06 each relaxed all the atoms, at a fixed lattice. Each cell is a periodic stack of 200 to 350 atoms or so, and a charge's images are corrected for in a model of layered dielectrics. Each charge has the lowest form that a search found near that site with the charge kept at the defect. Where a level lies outside the stack's gap, one of its charges is only metastable, and may lie several eV over a form that gives its carrier to the bands. A layer's band edges are calculated apart, in the same functional on a k-mesh, and lined up by the potential at its inner atoms. They are the bulk material's, and lack a thin layer's confinement, though a monolayer's are those of the lone sheet. A crystal's have r²SCAN's shift from spin–orbit coupling, which nothing else has, and a glass's lie in the tails of its bands. Against 10 measured levels of dangling bonds at Si and SiC under SiO₂, HSE06 was 0.58 eV off on average (28% of the gap). That failed our check, as it did no better between like cases than predicting no change. On Si its +1/0 levels were on average 0.31 eV too low (28%), and its 0/−1 levels 0.13 eV too high (12%). On SiC those of a C adatom over a second-layer C, which may not be the measured centre, were 2.01 eV too high (62%). Against 46 measured levels of main-group defects in bulk crystals, placed in the middle of such stacks' channels, HSE06 gave a value for 43, and was 0.13 eV off on average (7% of the gap). That missed our marks, but beat predicting no change between like cases. Against 24 measured levels of transition metals placed likewise, HSE06 was 0.18 eV off on average (13% of the gap). That passed our check. Against 9 measured levels in insulators, which are less surely assigned, HSE06 gave a value for 7, and was 0.54 eV off on average (8% of the insulator's calculated gap), mostly too low. That missed our marks, but beat predicting no change between like cases. Against 36 measured valence offsets at insulators, HSE06 was 0.73 eV off on average (36% of their size), mostly too low. That missed our marks, but beat predicting no change between like cases. HSE06's isotropic hyperfine couplings were a median of 22% from 9 measured ones. That missed our marks, but beat predicting no change between like cases."], "members": [{"member": "2.3 Å into the amorphous Al₂O₃ from interface 2, amorphous InGa₃Zn₂O₈ over amorphous Al₂O₃ (at Al160, which was bonded to four O)", "note": "In HSE06 these two charges are never the lowest together. In HSE06's charge +2 the stack's own anions have bonded to each other (O73–O135), which takes two holes. A level that makes such a bond may be the stack's own, and the search reaches it beside only some defects.", "HSE06": 1.11, "HISS": 1.56, "TASK": 0.14, "r²SCAN": 0.32}, {"member": "0.0 Å into the amorphous InGa₃Zn₂O₈ from interface 2, amorphous InGa₃Zn₂O₈ over amorphous Al₂O₃ (at Al181, which was bonded to four O)", "note": "In HSE06 these two charges are never the lowest together. In HSE06's charge +2 the stack's own anions have bonded to each other (O73–O135), which takes two holes. A level that makes such a bond may be the stack's own, and the search reaches it beside only some defects. In a cell of twice the area, charge +2 relaxed to other bonds, which is part of its change there.", "HSE06": 1.05, "HISS": 1.45, "TASK": 0.16, "r²SCAN": 0.32}], "agreement": {"margin": 0.05, "HISS against HSE06": {"on_each_member's_sign": {"agree": 2, "disagree": 0}, "on_each_pair's_order": {"agree": 1, "disagree": 0}, "mean_difference": 0.425, "mean_absolute_difference_as_percent_of_the_mean_size": 39.4, "mean_absolute_difference_in_changes_between_members_as_percent_of_their_mean_size": 83.3}, "TASK against HSE06": {"on_each_member's_sign": {"agree": 2, "disagree": 0}, "on_each_pair's_order": {"agree": 0, "disagree": 0, "too_close_to_tell": 1}, "mean_difference": -0.93, "mean_absolute_difference_as_percent_of_the_mean_size": 86.1, "mean_absolute_difference_in_changes_between_members_as_percent_of_their_mean_size": 133.3}, "r²SCAN against HSE06": {"on_each_member's_sign": {"agree": 2, "disagree": 0}, "on_each_pair's_order": {"agree": 0, "disagree": 0, "too_close_to_tell": 1}, "mean_difference": -0.76, "mean_absolute_difference_as_percent_of_the_mean_size": 70.4, "mean_absolute_difference_in_changes_between_members_as_percent_of_their_mean_size": 100.0}}}, {"quantity": "the formation energy of charge +2, in eV, with atoms exchanged with their elements and the Fermi level at the valence edge of amorphous InGa₃Zn₂O₈"}, {"quantity": "the formation energy of charge +1, in eV, with atoms exchanged with their elements and the Fermi level at the valence edge of amorphous InGa₃Zn₂O₈"}]}